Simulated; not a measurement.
{"formula": "PrPdIn2", "space_group": "I4mm", "property": "electric field gradients and quadrupole couplings", "method": {"name": "r²SCAN", "program": "our DFT code", "known_error": "In our tests on 74 crystals, 83 quadrupole couplings of various elements lay typically 10% from the measured ones, and within 25% four times in five, though small ones can be far off."}, "notes": ["The gradients are for atoms at rest. Vzz is the tensor's principal value of largest size. A coupling is the size of eQVzz/h, for the isotope's tabulated quadrupole moment Q (Stone, IAEA, INDC(NDS)-0833, 2021). A site's number counts its element's sites in the structure's order.", "Spin–orbit coupling is left out, which can move the gradients at and beside In. In our tests it moved some heavy elements' by next to nothing, and Bi's in Bi₂Se₃ by over half.", "In our tests on five metals of lanthanides with 4f in the core, each relaxed in both codes, our DFT code's and VASP's gradients at atoms other than the lanthanide and Pt differed by up to a quarter, and small ones and their asymmetries by more.", "Any hyperfine field from the 4f moments of Pr is left out.", "The remaining notes are on the crystal's structure and ground state.", "A real form can lie above another if it is made at high pressure or temperature. DFT can also misrank two forms, as r²SCAN puts rutile above anatase, and hcp Co above bcc.", "Pr is calculated as trivalent, with its 4f electrons held in the core, so their moment and levels are left out. Its PAW file is pslibrary's, regenerated with an added f projector that was set by agreement with VASP."], "caution": "Some of these results are doubtful; see the notes after them.", "structure": {"cell": {"a": 14.116, "c": 9.31}, "sites": [["Pr", "2a", 0, 0, 0], ["Pr", "2a", 0, 0, 0.4675], ["Pr", "8c", 0.2032, 0.2032, 0.5897], ["Pr", "8d", 0.2793, 0, 0.0748], ["Pd", "4b", 0, 0.5, 0.3452], ["Pd", "8c", 0.16, 0.16, 0.9247], ["Pd", "8d", 0.219, 0, 0.4344], ["In", "8c", 0.1341, 0.1341, 0.2449], ["In", "8d", 0.164, 0, 0.7433], ["In", "8d", 0.3834, 0, 0.5985], ["In", "16e", 0.1399, 0.3525, 0.3389]], "relaxed_in": "r²SCAN", "starting_structure": "a measured one from the Crystallography Open Database"}, "values": {"sites": {"Pr1": {"Vzz_1e21_V_per_m2": null}, "Pr2": {"Vzz_1e21_V_per_m2": null}, "Pr3": {"Vzz_1e21_V_per_m2": null}, "Pr4": {"Vzz_1e21_V_per_m2": null}, "Pd1": {"Vzz_1e21_V_per_m2": 2.3, "asymmetry": 0.3, "isotope": "105Pd", "quadrupole_coupling_size_MHz": 36.7, "highest_NQR_line_MHz": 10.8}, "Pd2": {"Vzz_1e21_V_per_m2": -2.74, "asymmetry": 0.39, "isotope": "105Pd", "quadrupole_coupling_size_MHz": 43.7, "highest_NQR_line_MHz": 12.7}, "Pd3": {"Vzz_1e21_V_per_m2": 5.26, "asymmetry": 0.39, "isotope": "105Pd", "quadrupole_coupling_size_MHz": 83.9, "highest_NQR_line_MHz": 24.5}, "In1": {"Vzz_1e21_V_per_m2": -10.7, "asymmetry": 0.48, "Vzz_axis": "towards a neighbouring Pd", "isotope": "115In", "quadrupole_coupling_size_MHz": 200, "highest_NQR_line_MHz": 32.7}, "In2": {"Vzz_1e21_V_per_m2": 15.1, "asymmetry": 0.47, "Vzz_axis": "at right angles to c", "isotope": "115In", "quadrupole_coupling_size_MHz": 282, "highest_NQR_line_MHz": 46.1}, "In3": {"Vzz_1e21_V_per_m2": 5.72, "asymmetry": 0.65, "Vzz_axis": "at 74° to its shortest bond (to Pd)", "isotope": "115In", "quadrupole_coupling_size_MHz": 107, "highest_NQR_line_MHz": 17.2}, "In4": {"Vzz_1e21_V_per_m2": -6.37, "asymmetry": 0.2, "Vzz_axis": "at 64° to its shortest bond (to Pd)", "isotope": "115In", "quadrupole_coupling_size_MHz": 119, "highest_NQR_line_MHz": 19.8}}}, "ground_state": {"method": "r²SCAN", "program": "our DFT code", "energy_above_hull_meV_per_atom": 7, "magnetic_order_without_4f_moments": "none"}, "notes_on_the_results": {"notes": ["In 10²¹ V/m², Vzz comes out as +9.8 (asymmetry 0.00) at Pr1, +10.1 (asymmetry 0.00) at Pr2, −6.3 (asymmetry 0.52) at Pr3 and +6.16 (asymmetry 0.99) at Pr4. That isn't given as a value, since the 4f electrons are frozen as a round shell, which leaves out their own gradient.", "By Löwdin's projections, In1's p orbital along the axis of Vzz holds 0.88 electrons, and the two across it 0.70 each on average; In2's p orbital along the axis of Vzz holds 0.59 electrons, and the two across it 0.79 each on average; In4's p orbital along the axis of Vzz holds 0.79 electrons, and the two across it 0.69 each on average. These counts move charge from anions to cations, so they compare only between sites with like neighbours, and to about 0.03 electron. In our tests such counts followed large changes of a gradient, but not always those of about 10%.", "The gradient at Pd1, Pd2 and Pd3 is what is left of large parts that cancel. In our repeats of gradients over 0.3 × 10²¹ V/m² that passed our other checks, our DFT code's and VASP's sizes differed by over a quarter at 3 of 36 sites of Pd and 12 of 55 of Pt.", "At Pd1, Pd2 and Pd3, a coarser mesh of k-points may change the gradient by up to a quarter, or by 0.04 × 10²¹ V/m² where it is small.", "Where the asymmetry is near 1, Vzz's sign and axis say little.", "The remaining notes are on the crystal's structure and ground state.", "The crystal lies 7 meV per atom above another structure of this formula, one built by analogy with a form of LaPdIn₂, in space group Cmcm."]}, "run_times": {"this_property": ["Our DFT code, r²SCAN single point with electric field gradients, 2 runs (40 atoms): 1.9 min (108 k-points) and 1.9 min (81 k-points) on 16 vCPUs (Intel Xeon).", "Our DFT code, r²SCAN single point (40 atoms, 96 k-points): 3.2 min on 16 vCPUs (Intel Xeon).", "Together these used 1.9 vCPU-hours."]}}